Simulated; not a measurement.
{"formula": "WO3", "space_group": "P-42_1m", "property": "point defect", "of": {"defect": "interstitial H"}, "method": {"name": "r²SCAN supercell at one k-point, searched from several starting structures in PBEsol, corrected for its size, and set against HSE06's band edges", "program": "VASP 6.6.1, with our DFT code for the band edges and the permittivity, and pydefect 0.10.1 for the correction", "known_error": "Hydrogen's levels were 0.07 eV from measured ones on average in eight semiconductors; formation energies were 0.5 eV off for Schottky and Frenkel pairs, nearly all in halides, and a like calculation of neutral oxygen vacancies was 0.8 eV off."}, "notes": ["Charges from +1 to −1 were calculated, in a supercell of 64 atoms whose images lie 10.7 Å apart. There, at one mean-value k-point, away from Γ, VASP relaxed twelve defect structures with PBEsol, and then, with r²SCAN, the best at each charge that the defect held. A relaxation stops, often at its first step in the second functional, once it is predicted to gain under 4 meV more in the first or 8 meV in the second, and that gain is counted. One that runs out of steps may have up to 50 meV left. The size correction (after Kumagai and Oba) uses a static permittivity of 11 to 32 by axis.", "Only its likeliest places were calculated, so a lower one may have been missed. Only the nearest neighbours are listed, so longer bonds may be left out. In such a compound of W, HSE06's gap may be too wide as well as too narrow, and the levels' depths err with it. The edges' error also passes into the formation energies of charged states, and of those with a shallow or localised carrier.", "The remaining notes are on the crystal's structure and ground state.", "The gap in r²SCAN is typically 20 to 30% too narrow, by our tests."], "caution": "Some of these results are doubtful; see the notes after them.", "values": {"host_band_gap_eV": 2.48, "stable_charges": [1, 0], "transition_levels": [{"charges": "+1/0", "above_valence_band_eV": 2.47, "below_conduction_band_eV": 0.01, "kind": "shallow donor"}], "formation_energy_with_fermi_level_at_valence_band_top_eV": {"+1": -2.28, "0": 0.19}, "formation_energy_with_fermi_level_in_mid_gap_eV": -1.04, "growth_for_these_energies": {"favours_the_defect": "most", "chemical_potentials_from_elements_at_0_K_eV": {"H": -0.71}, "in_equilibrium_with": ["H₂ gas at 1000 K and 1 bar"]}}, "structure": {"cell": {"a": 7.563, "c": 3.901}, "sites": [["W", "4e", 0.2309, 0.7309, 0.0599], ["O", "4e", 0.2437, 0.7437, 0.5093], ["O", "8f", 0.0057, 0.2509, 0.005]], "relaxed_in": "r²SCAN", "starting_structure": "a calculated one from the Materials Project"}, "ground_state": {"method": "r²SCAN", "program": "our DFT code", "energy_above_hull_meV_per_atom": 0, "magnetic_order": "none"}, "notes_on_the_results": {"notes": ["The perfect crystal gains by a distortion that a defect or a carrier set off in another calculation, so it is probably unstable at 0 K, and these numbers are for the undistorted form.", "Aligned by the mean electrostatic potential, HSE06's valence-band top lies 0.67 eV below r²SCAN's, and its conduction-band bottom 0.28 eV above r²SCAN's, whose gap is 1.52 eV with the supercell's settings. These values leave out spin–orbit coupling, which narrows the ground state's gap by 0.07 eV. Unless it is said below, a deep level stays put while those edges move, so its depth changes by that edge's shift.", "The level (+1/0) is shallow: no deeper state of its electron was found by a search that began in PBEsol, and a hydrogen-like model with a calculated band mass of 0.38 free-electron masses binds it by roughly 0.011 eV.", "At a charge of +1, it has 1 O at 0.99 Å.", "With the Fermi level at the valence-band top, the formation energy is 5.16 eV at a charge of −1. By these runs that charge is never stable, and in a larger cell the defect may not keep it.", "H₂ is taken as no richer than at 1000 K and 1 bar, and all else is at 0 K. Steam and hydrogen's other gaseous compounds are counted only as solids at 0 K, so in a crystal that hydrogen reduces easily the true formation energy is higher. With the Fermi level less than 2.28 eV above the valence-band top its energy is below zero, so it would form until it had pushed the Fermi level back.", "Another form of this crystal is 4 meV per atom lower, so this one may be unstable to a distortion that this supercell can't hold."]}, "run_times": {"this_property": ["Our DFT code, r²SCAN single point (16 atoms, 54 k-points): 10 s on 4 vCPUs (AMD EPYC).", "Our DFT code, HSE06 single point with band energies (16 atoms, 54 k-points, bands at 1 k-point): 31 s on 16 vCPUs (AMD EPYC).", "Our DFT code, r²SCAN single point with band energies (16 atoms, 108 k-points, bands at 4 k-points): 14 s on 4 vCPUs (AMD EPYC).", "Our DFT code, r²SCAN DFPT Γ-point phonons, permittivity and Born charges with their ground state (16 atoms, 72 k-points, further k-points of its own for the field's response): 56 s on 16 vCPUs (AMD EPYC).", "pydefect, finite-size charge corrections, 15 runs: 2 to 3 s each on 4 vCPUs (AMD EPYC), summing to 34 s.", "Its runs, timed or not, include those on the perfect crystal, and any on an element, but not those behind its hull of competing phases."]}}